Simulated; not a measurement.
{"formula": "Y6C2AsS3", "space_group": "C2/m", "property": "plasma frequency and Fermi velocity", "method": {"name": "r²SCAN", "program": "The DFT code and BoltzTraP2 26.3.1", "known_error": "In our tests on 28 metals, its plasma frequencies missed the measured ones by 13% in the median and were mostly too high, most of all in the magnets Fe and FeSn, at 1.7 and 2.6 times the measured."}, "notes": ["BoltzTraP2 interpolated the bands from 262 irreducible k-points. The sums over the Fermi surface are at 300 K, without spin–orbit coupling. The plasma frequency is Drude's, unscreened. All electrons are taken to have one mean free path λ, which isn't calculated. Correlations that make electrons heavier are left out."], "structure": {"cell": {"a": 16.885, "b": 3.82, "c": 7.826, "beta": 104.04}, "sites": [["Y", "4i", 0.1707, 0, 0.118], ["Y", "4i", 0.1767, 0, 0.564], ["Y", "4i", 0.4843, 0, 0.7386], ["C", "4i", 0.3305, 0, 0.6621], ["As", "2a", 0, 0, 0], ["S", "2c", 0, 0, 0.5], ["S", "4i", 0.3365, 0, 0.1675]], "relaxed_in": "r²SCAN", "starting_structure": "a calculated one from the Alexandria database"}, "values": {"plasma_frequency_eV": 3.2, "rms_fermi_velocity_1e5_m_per_s": 6.96, "resistivity_times_mean_free_path_1e-16_ohm_m2": 34.5, "lowest_plasma_frequency_eV": 2.75, "highest_plasma_frequency_eV": 3.55, "resistivity_times_mean_free_path_along_best_axis_1e-16_ohm_m2": 28.5, "resistivity_times_mean_free_path_along_worst_axis_1e-16_ohm_m2": 45.8}, "ground_state": {"method": "r²SCAN", "program": "dft", "energy_above_hull_meV_per_atom": 34, "magnetic_order": "none"}, "notes_on_the_results": {"notes": ["The plasma frequency is 3.55 eV along b, 3.23 at 10° from the normal to the ab plane and 2.75 at 10° from a, with a root mean square of 3.20. On their own k-mesh, these sums have 0.16 states per eV and atom at the Fermi level.", "The resistivity times λ is 28.5 × 10⁻¹⁶ Ω m² along b, 33.3 at 15° from the normal to the ab plane and 45.8 at 15° from a, with a harmonic mean of 34.5."]}, "run_times": {"this_property": ["r²SCAN single point with band energies, 3 runs (12 atoms, 200 k-points): from 10 s (bands at 86 k-points) to 15 s (bands at 320 k-points) on 16 vCPUs (AMD EPYC), summing to 38 s.", "BoltzTraP2, band interpolation and Boltzmann transport, 2 runs (12 atoms, 2 bands): 3 s (262 irreducible k-points) and 4 s (86 irreducible k-points) on 4 vCPUs (AMD EPYC).", "Together these used 11 vCPU-minutes."]}}